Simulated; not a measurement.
{"formula": "Ca2MgAu3Ga4", "space_group": "P-4m2", "property": "relaxed structure and formation energy", "method": {"name": "r²SCAN", "program": "our DFT code", "known_error": "On alloys and other crystals with few anions or none in our tests, it missed measured formation enthalpies by 0.05 eV per atom and volumes by 1.5% on average. Its competing phases and elements may have used any of our builds. Put on one zero, their energies agreed within 0.13 meV per atom in nine of ten, but about one magnetic run in fifty ended in another state."}, "notes": ["A learned potential took the relaxation's first steps, and DFT finished it. No distortion of lower symmetry was looked for, except any that an order of spins or orbitals brings, so the crystal may be unstable against one.", "The values with spin–orbit coupling rest on a further run, with no atom moved. All the others leave it out. In our tests on six compounds, our DFT code and VASP differed by 0.01 eV per atom on average in the coupling's effect on the formation energy.", "The hull is built from a list of measured and predicted phases of these elements, in the same method. Most of those were relaxed by a learned potential and then loosely by DFT, which in a few left the potential's cell as it was.", "In our tests the cohesive energies of 22 transition metals missed by 0.4 eV per atom on average, and a compound carries its elements' errors in proportion.", "The states at the Fermi level are averaged over about 0.1 eV.", "A label such as Au1 counts that element's sites, in the structure's order.", "The formation energy is relative to fcc Ca, hcp Mg, fcc Au and α-Ga.", "Our list of phases has no other structure of this formula, so none was compared."], "values": {"formation_energy_eV_per_atom": -0.569, "energy_above_hull_meV_per_atom": 66, "cohesive_energy_eV_per_atom": 3.32, "band_gap_eV": 0.0, "states_at_fermi_level_per_eV_per_atom": 0.45, "unenhanced_sommerfeld_coefficient_mJ_per_K2_per_mol_of_atoms": 1.07, "density_g_per_cm3": 7.94, "volume_Å3_per_atom": 20.38, "magnetic_order": "none", "formation_energy_with_spin_orbit_eV_per_atom": -0.589, "band_gap_with_spin_orbit_eV": 0.0, "states_at_fermi_level_with_spin_orbit_per_eV_per_atom": 0.45, "dimensions_of_bonding": 3, "is_polar": false, "nearest_neighbours_Å": {"Au–Ga": 2.52, "Mg–Ga": 2.7, "Ca–Au": 3.22}, "neighbours": {"Ca": "6 Au (4 at 3.22 and 2 at 3.63 Å), 8 Ga (4 at 3.23 and 4 at 3.52 Å) and 2 Mg at 3.63 Å", "Mg": "4 Ga at 2.70 Å, 4 Au at 2.97 Å and 4 Ca at 3.63 Å [distorted cuboctahedron]", "Au1": "4 Ga at 2.70 Å, 4 Mg at 2.97 Å and 4 Ca at 3.63 Å [distorted cuboctahedron]", "Au2": "5 Ga (1 at 2.52 and 4 at 2.62 Å) and 4 Ca at 3.22 Å", "Ga1 and Ga2": "4 Au at 2.62 Å, 4 Ga at 2.97 Å and 4 Ca at 3.52 Å [distorted cuboctahedron]", "Ga3": "3 Au (1 at 2.52 and 2 at 2.70 Å), 2 Mg at 2.70 Å and 4 Ca at 3.23 Å"}, "lowest_mixture_of_other_formulas": [{"formula": "CaAuGa3", "space_group": "Cmcm", "share_of_atoms": 0.5, "formation_energy_eV_per_atom": -0.56, "structure_is_by_analogy": true}, {"formula": "CaAuGa", "space_group": "Imm2", "share_of_atoms": 0.3, "formation_energy_eV_per_atom": -0.776, "structure_is_by_analogy": true}, {"formula": "MgAu", "space_group": "Pm-3m", "share_of_atoms": 0.2, "formation_energy_eV_per_atom": -0.61, "structure_is_from": "the Materials Project"}], "energy_above_that_mixture_meV_per_atom": 66}, "structure": {"cell": {"a": 4.199, "c": 11.558}, "sites": [["Ca", "2g", 0, 0.5, 0.2561], ["Mg", "1a", 0, 0, 0], ["Au", "1b", 0.5, 0.5, 0], ["Au", "2g", 0, 0.5, 0.6358], ["Ga", "1c", 0.5, 0.5, 0.5], ["Ga", "1d", 0, 0, 0.5], ["Ga", "2g", 0, 0.5, 0.8535]], "relaxed_in": "r²SCAN", "before_relaxation": {"source": "a calculated one from the Alexandria database", "space_group": "P-4m2", "cell": {"a": 4.235, "c": 11.734}, "sites": [["Ca", "2g", 0, 0.5, 0.2551], ["Mg", "1a", 0, 0, 0], ["Au", "1b", 0.5, 0.5, 0], ["Au", "2g", 0, 0.5, 0.6379], ["Ga", "1c", 0.5, 0.5, 0.5], ["Ga", "1d", 0, 0, 0.5], ["Ga", "2g", 0, 0.5, 0.854]]}}, "notes_on_the_results": {"notes": ["The CaAuGa in the mixture lies 7 meV per atom below a measured form, which is in space group Pnma (COD 1510615).", "No lower state came from starting with parallel or opposed spins."]}, "run_times": {"relaxation_and_ground_state": ["The learned potential PET-MAD, first guess at the structure, which DFT may not use (10 atoms): 17 s on 4 vCPUs (AMD EPYC).", "Our DFT code, r²SCAN single point, 11 runs: from 13 s (10 atoms, 144 k-points, light settings) to 51 s (20 atoms, 72 k-points, spin-polarised, light settings) on 4 vCPUs (AMD EPYC), summing to 4.6 min.", "Our DFT code, r²SCAN single point (20 atoms, 72 k-points, spin-polarised, light settings): 31 s on 16 vCPUs (AMD EPYC).", "Our DFT code, r²SCAN relaxation, 2 runs (10 atoms, 6 steps): 16 s (196 k-points) and 25 s (432 k-points) on 16 vCPUs (AMD EPYC).", "Our DFT code, r²SCAN single point with band energies (10 atoms, 256 k-points, bands at 121 k-points): 19 s on 16 vCPUs (AMD EPYC).", "Our DFT code, r²SCAN single point with density of states (10 atoms, 147 k-points, 1,176-point k-mesh for the density of states): 13 s on 16 vCPUs (AMD EPYC).", "Our DFT code, r²SCAN+SOC single point with density of states (10 atoms, 147 k-points, 1,176-point k-mesh for the density of states): 25 s on 16 vCPUs (AMD EPYC).", "Together these used 54 vCPU-minutes."]}}